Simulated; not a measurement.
{"formula": "C7H10B2O5", "space_group": "P-1", "property": "band gap", "method": {"name": "HSE06, without phonons or spin–orbit coupling, but for the values that name the coupling", "program": "dft", "known_error": "In our tests on crystals of molecules or rare-gas atoms, HSE06's gap was 2 to 4.6 eV narrower than our G₀W₀'s and 3.8 narrower than one measured band gap, though 0.3 above one edge of absorption."}, "notes": ["Coordinates of k are in the reciprocal axes of the conventional cell."], "structure": {"cell": {"a": 4.961, "b": 7.542, "c": 12.198, "alpha": 77.94, "beta": 80.51, "gamma": 77.41}, "sites": [["C", "2i", 0.0438, 0.0199, 0.2955], ["C", "2i", 0.0696, 0.8726, 0.2392], ["C", "2i", 0.1002, 0.1282, 0.8417], ["C", "2i", 0.163, 0.8255, 0.7332], ["C", "2i", 0.1739, 0.5678, 0.3413], ["C", "2i", 0.3056, 0.9705, 0.8656], ["C", "2i", 0.3365, 0.8197, 0.8127], ["H", "2i", 0.0155, 0.5248, 0.3058], ["H", "2i", 0.0873, 0.6092, 0.4226], ["H", "2i", 0.1885, 0.7101, 0.6897], ["H", "2i", 0.2389, 0.4176, 0.9951], ["H", "2i", 0.3076, 0.1455, 0.5], ["H", "2i", 0.3491, 0.4532, 0.3518], ["H", "2i", 0.3447, 0.633, 0.0932], ["H", "2i", 0.443, 0.9653, 0.9272], ["H", "2i", 0.4661, 0.7891, 0.3581], ["H", "2i", 0.4979, 0.6999, 0.8328], ["B", "2i", 0.0639, 0.2913, 0.9072], ["B", "2i", 0.2296, 0.016, 0.3885], ["O", "2i", 0.175, 0.1582, 0.4459], ["O", "2i", 0.1874, 0.5928, 0.0737], ["O", "2i", 0.2772, 0.718, 0.265], ["O", "2i", 0.2866, 0.3208, 0.9484], ["O", "2i", 0.4481, 0.8715, 0.4118]], "relaxed_in": "r²SCAN+rVV10", "starting_structure": "a measured one from the Crystallography Open Database"}, "values": {"band_gap_eV": 4.61, "gap_type": "indirect, but nearly direct", "valence_top_at": "zone-boundary point k = (0.5, 0.5, 0.5)", "conduction_bottom_at": "zone-boundary point k = (0.5, 0, 0.5)", "least_direct_gap_eV": 4.63, "least_direct_gap_at": "zone-boundary point k = (0.5, 0, 0.5)", "band_gap_with_spin_orbit_eV": 4.61}, "ground_state": {"method": "r²SCAN+rVV10", "program": "dft", "energy_above_hull_meV_per_atom": 207, "band_gap_eV": 3.85, "magnetic_order": "none"}, "notes_on_the_results": {"notes": ["Spin–orbit coupling doesn't change the gap in r²SCAN on this structure, and so is taken not to change HSE06's.", "The remaining notes are on the crystal's structure and ground state.", "Its volume ends 5% smaller than in the measured structure from which it began. The calculation leaves out thermal and zero-point expansion."]}, "run_times": {"this_property": ["HSE06 single point with band energies (48 atoms, 16 k-points, bands at 4 k-points): 22 s on 16 vCPUs (AMD EPYC).", "r²SCAN single point, 2 runs (48 atoms): 8 s (24 k-points) and 17 s (112 k-points) on 16 vCPUs (AMD EPYC).", "r²SCAN single point with band energies, 2 runs (48 atoms, 24 k-points): 12 s (bands at 54 k-points) and 19 s (bands at 115 k-points) on 16 vCPUs (AMD EPYC).", "r²SCAN+SOC single point with band energies (48 atoms, 24 k-points, with a search for the band edges over many further k-points): 19 s on 16 vCPUs (AMD EPYC).", "Together these used 26 vCPU-minutes.", "Of these, the runs added for a study of the band edges with spin–orbit coupling (methods run: r²SCAN, r²SCAN+SOC) used 20 vCPU-minutes.", "A calculation may also rest on runs that weren't added for it."]}}